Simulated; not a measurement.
{"step": "Hf(CH3)2(NH3)Cp2* → Hf(CH3)(NH3)Cp2* + CH3*", "abbreviations": {"Cp": "cyclopentadienyl, C5H5"}, "face": "HfN(100)", "about": "Part of a network of reactions for the thermal atomic layer deposition of HfN on itself. The slab was cut from the crystal at rev-vdW-DF2's lattice (a = 4.529 Å), and is 6.9 Å thick, with its lowest 50% of atoms held and Hf and N outermost. In rev-vdW-DF2 it had the lowest surface energy of 6 endings with the film's own formula, of 6 low-index faces that aren't polar, each in its smallest cell. In rev-vdW-DF2's tests of this slab with Cl, CO and an adatom, a finer k-mesh than the energies' moved an energy of adsorption by up to 0.02 eV (1.1%), a wider cell (where the site was the same) by 0.01 eV (0.6%), and more held layers by 0.07 eV (3.0%), where the percentages are of those energies' mean size. Its low work function can bring the program's warning of density in the vacuum, but 7.5 Å more vacuum moved the energies of NH₃, NH₂ and Br by at most 0.001 eV (0.1% of their binding). Vibrations are taken on a rigid slab, so by the reduced mass the stretch of a bond to one of its N, other than H's, can be a quarter or more too low.", "method": "Plane-wave PAW DFT in our DFT code. rev-vdW-DF2 made the structures and vibrations, from starts that learned potentials proposed, and r²SCAN+rVV10, optB88-vdW and RPBE are single points on those structures. optB88-vdW is close kin to rev-vdW-DF2, so their agreement shows little, and RPBE has no dispersion, so it binds large fragments too weakly. A star marks what is adsorbed. Each fragment is alone in its cell on a clean face, where a film that grows is crowded and rough. Energies are electronic, with no zero-point energy unless they say so. The slab is Hf60N60, with its lowest 60 atoms held, in a cell of 1.54 nm² by 27.5 Å, with a dipole correction. Its k-mesh is 2×2 shifted for structures and 3×3 shifted for energies, which are extrapolated from a Gaussian smearing of 0.2 eV. Each energy had a search for lower electronic states. rev-vdW-DF2's also tested for a magnet, and the other methods have spin only where it found one. Wavenumbers are with the slab held still, so by the reduced mass the stretch of a bond to one of its atoms is too low, by up to about half where that atom is much the lighter. Reactants and products are each at their lowest found, and apart, from runs that aren't among those timed here. Atoms count as bonded within 1.22 times the sum of their covalent radii plus 0.1 Å, and hollows of different stacking aren't told apart.", "search": "The learned potential PET-MAD began 18 scans and 40 guesses with the bonds half made, and refined the lowest, which it also tried at 24 other places. Another learned potential climbed from 32 copies of the lowest tops. A second search began from a low pose of Hf(CH3)2(NH3)Cp2* that DFT had relaxed, and DFT also tried pulling that apart. DFT tried 2 of the lowest paths, and a lower one may exist. Moves between sites and conformers are taken to be faster than the step. One calculator jumped between all these structures, which is the likely cause of any warning on its trajectory's energy.", "known_errors": ["Against 15 barriers of small molecules on Ru, Rh, Ir and NiAl, derived from measurements (three are those of functionals that match molecular beams, one of them RPBE), the mean absolute error was 0.41 eV (46% of the mean size) in rev-vdW-DF2, 0.50 (55%) in r²SCAN+rVV10, 0.35 (39%) in optB88-vdW and 0.16 (18%) in RPBE. On average rev-vdW-DF2 put the 7 from the gas 0.56 eV (77%) too low, the 5 splittings on the surface 0.29 eV (31%) too low and the 3 recombinations 0.28 eV (22%) too high. In rev-vdW-DF2, 29 differences between them of over 0.2 eV (0.87 on average) were 58% off, and 86% had the right sign. So rev-vdW-DF2 missed our pass mark (0.2 eV and 25%, with differences under 50% off and 85% right in sign). RPBE met it. Trends between faces are barely tested. No measured case had a halogen, a precursor or a large ligand, or was on Mo or a silicide.", "In all 26 whole reactions that were checked against tabulated enthalpies (of metal halides, carbonyls and RuO₄), all four methods put the way from the gaseous precursor to the film too far uphill, by a mean 1.6 to 1.9 eV a molecule (47% to 57% of the mean size). Their spread doesn't show this error, and how it's shared among the steps is unknown.", "A random 162 steps were searched again on PET-MAD alone, about three times as hard and from another seed. In rev-vdW-DF2 its top was over 0.1 eV lower (about 14% of a typical barrier) in 24, and that much higher in 11. Only 10 of the lower ones were converged saddles that lead to the products, and those were at most 0.5 eV lower.", "As a test of the program alone, VASP made r²SCAN+rVV10 single points on the same structures for 1099 steps of smaller fragments without spin. Its barriers differed from our DFT code's by a mean 0.004 eV (0.6% of their mean size), and by at most 0.03."], "outcome": "The top is a saddle that was converged on DFT's forces, with a negative curvature along its mode. DFT relaxations from its two sides gave the structures before and after it. Those could stop at 0.05 eV/Å, so either may be a shelf and no true minimum.", "reaction_energy_eV": {"r²SCAN+rVV10": 1.3, "optB88-vdW": 1.15, "RPBE": -0.32, "signs": "differ, but only by RPBE's"}, "in_rev-vdW-DF2": {"apart": {"Hf(CH3)2(NH3)Cp2*": "Hf to 4 Hf and 1 N; C to 1 Hf (×8); H to 1 Hf (×2)", "Hf(CH3)(NH3)Cp2*": "C to 1 Hf (×3)", "CH3*": "C to 1 Hf"}, "along_the_path": {"before": {"eV_against_the_top_on_the_structures_mesh": -0.51, "parting_Hf1–C6_Å": 2.35, "bonded": "C to 1 Hf (×2)"}, "top": {"eV_against_the_top_on_the_structures_mesh": 0.0, "parting_Hf1–C6_Å": 2.9, "bonded": "C to 1 Hf (×2)"}, "after": {"eV_against_the_top_on_the_structures_mesh": -0.69, "parting_Hf1–C6_Å": 4.69, "bonded": "C to 1 Hf (×2); H to 1 Hf"}}, "at_the_top": {"bonds_to_the_slab_Å": {"C2–Hf(s)": [2.73], "C6–Hf(s)": [2.4]}, "own_bonds_Å": {"Hf1–C2": 2.32, "Hf1–C10": 2.54, "Hf1–C12": 2.56, "C10–C12": 1.42, "Hf1–C14": 2.53, "C12–C14": 1.42, "Hf1–C16": 2.46, "C14–C16": 1.43, "Hf1–C18": 2.49, "C10–C18": 1.42, "C16–C18": 1.43, "Hf1–C20": 2.55, "Hf1–C22": 2.53, "C20–C22": 1.42, "Hf1–C24": 2.49, "C22–C24": 1.42, "Hf1–C26": 2.53, "C24–C26": 1.42, "Hf1–C28": 2.56, "C20–C28": 1.43, "C26–C28": 1.41, "Hf1–N30": 2.39}, "bader_charge_e": -0.31, "bader_charges_e": {"Hf1": 2.03, "C2": -0.51, "C6": -0.49, "C10": -0.14, "C12": -0.13, "C14": -0.14, "C16": -0.19, "C18": -0.15, "C20": -0.16, "C22": -0.14, "C24": -0.17, "C26": -0.14, "C28": -0.14, "N30": -1.05}, "work_function_eV": {"clean": 2.87, "with_it": 1.97}, "d_band_centre_of_the_bonded_atoms_when_clean_eV": 1.44, "largest_move_of_a_slab_atom_Å": 0.16, "wavenumbers_cm-1": "172i 23 28 34 37 52 55 76 91 125 137 163 182 209 215 227 235 240 259 267 279 291 294 307 343 394 457 572 581 585 590 596 598 598 648 678 705 757 763 772 778 789 794 801 828 830 831 833 861 862 886 890 989 997 1003 1005 1042 1050 1052 1054 1059 1116 1120 1204 1241 1247 1333 1355 1357 1364 1367 1369 1384 1404 1416 1420 1428 1432 1588 1596 2832 2931 2943 2962 3076 3082 3091 3111 3116 3117 3118 3131 3132 3142 3144 3159 3278 3377 3404", "structure_Å": "Hf1 0.00 0.00 4.56; C2 -0.75 1.06 2.64; H3 0.19 1.32 2.10; H4 -1.35 1.97 2.75; H5 -1.34 0.30 2.09; C6 -0.12 -1.95 2.43; H7 -1.19 -1.91 2.61; H8 0.41 -2.74 2.97; H9 0.40 -0.98 2.41; C10 -1.64 -1.83 5.19; H11 -1.57 -2.81 4.72; C12 -2.44 -0.75 4.75; H13 -3.08 -0.74 3.86; C14 -2.26 0.33 5.65; H15 -2.76 1.29 5.59; C16 -1.31 -0.08 6.64; H17 -0.99 0.51 7.50; C18 -0.96 -1.43 6.36; H19 -0.28 -2.04 6.94; C20 2.39 0.79 4.12; H21 2.58 1.62 3.44; C22 2.33 -0.58 3.76; H23 2.46 -0.98 2.76; C24 2.06 -1.34 4.94; H25 1.96 -2.42 4.99; C26 2.02 -0.43 6.03; H27 1.85 -0.70 7.08; C28 2.21 0.87 5.53; H29 2.24 1.78 6.13; N30 -0.18 2.33 5.06; H31 0.47 2.86 4.47; H32 -1.12 2.66 4.80; H33 -0.02 2.62 6.03; Hf(s) -0.78 1.10 -0.09; Hf(s) 0.01 -2.03 0.03"}}, "notes": ["Whatever has over nine atoms other than H is in a wider cell than the rest. Each energy is taken against its own cell's clean slab."], "doubts": ["Some of these results are doubtful; see the notes after them."], "notes_on_the_results": {"doubts": ["Hf(CH3)2(NH3)Cp2* has a ring that lies on the slab, and holds its Hf by only one carbon, so it's well on the way to splitting."]}, "run_times": ["a search for a fragment's poses with the learned potential PET-MAD (153 atoms): 1,549 s on 16 vCPUs (AMD EPYC).", "a search for a step's saddles with the learned potential PET-MAD, 2 runs (153 atoms): 1,770 to 1,944 s each on 16 vCPUs (AMD EPYC, Intel Xeon).", "rev-vdW-DF2 search for a saddle and its ends in our DFT code, with the learned potential PET-MAD choosing the steps, 4 runs (153 atoms): 3,611 to 17,447 s each on 16 vCPUs (Intel Xeon).", "rev-vdW-DF2 relaxation of a slab in our DFT code (120 atoms): 125 s on 16 vCPUs (AMD EPYC).", "a run of our DFT code that needed more memory, 2 runs (120 to 153 atoms): 290 to 345 s each on 16 vCPUs (AMD EPYC, Intel Xeon).", "rev-vdW-DF2 single point on a slab in our DFT code, with a search for lower electronic states, 2 runs (120 to 153 atoms): 840 to 1,102 s each on 32 vCPUs (AMD EPYC, Intel Xeon).", "r²SCAN+rVV10 single point on a slab in our DFT code, with a search for lower electronic states, 2 runs (120 to 153 atoms): 730 to 994 s each on 16 vCPUs (Intel Xeon).", "optB88-vdW single point on a slab in our DFT code, with a search for lower electronic states, 2 runs (120 to 153 atoms): 323 to 906 s each on 16 vCPUs (Intel Xeon).", "RPBE single point on a slab in our DFT code, with a search for lower electronic states, 2 runs (120 to 153 atoms): 186 to 226 s each on 16 vCPUs (AMD EPYC, Intel Xeon).", "rev-vdW-DF2 single point on a slab in our DFT code, with a search for lower electronic states (120 atoms): 122 s on 16 vCPUs (AMD EPYC).", "searches for saddles and their ends with a learned potential, and not DFT (153 atoms): 41 s on one shared H100.", "rev-vdW-DF2 force constants of an adsorbate by finite differences in our DFT code, 6 runs (153 atoms): 1,269 to 3,446 s each on 16 vCPUs (AMD EPYC, Intel Xeon)."]}